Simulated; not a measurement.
{"formula": "AsSe2", "space_group": "C2", "property": "lattice thermal conductivity", "of": {"temperature_K": 600}, "method": {"name": "the phonons' Boltzmann equation with three-phonon, four-phonon and isotope scattering, and wave-like tunnelling between branches, on forces from r²SCAN+rVV10", "program": "The DFT code, phono3py 4.13 and FourPhonon 1.3, with our own scripts for the force constants", "known_error": "Our test against measurement left out runs that failed such a check."}, "notes": ["An element's sites are numbered in the order in which the structure lists them.", "Wavevectors q are in the reciprocal axes of the conventional cell.", "The remaining notes are on the crystal's structure and ground state.", "The gap in r²SCAN+rVV10 is typically 20 to 30% too narrow, by our tests."], "caution": "Some of these results are doubtful; see the notes after them.", "structure": {"cell": {"a": 15.449, "b": 4.167, "c": 11.925, "beta": 124.1}, "sites": [["As", "4c", 0.1322, 0, 0.4403], ["As", "4c", 0.1841, 0.9133, 0.059], ["Se", "4c", 0.0333, 0.2789, 0.932], ["Se", "4c", 0.0916, 0.3678, 0.5662], ["Se", "4c", 0.168, 0.7924, 0.8515], ["Se", "4c", 0.2039, 0.3793, 0.3512]], "relaxed_in": "r²SCAN+rVV10", "starting_structure": "a calculated one from the Alexandria database"}, "values": {"conductivity_W_per_m_K": null}, "ground_state": {"method": "r²SCAN+rVV10", "program": "dft", "energy_above_hull_meV_per_atom": 15, "magnetic_order": "none"}, "notes_on_the_results": {"notes": ["The conductivity isn't settled, since much of the heat would pass by tunnelling between modes, which this method overestimates in a crystal of weakly bound layers, chains or molecules.", "The solution itself came to 0.54 W/(m K), as a mean over directions. That and the figures below may be far off, and count as no values. The force constants were fitted to the forces in 142 randomly displaced supercells, with Born charges found by perturbation theory with r²SCAN.", "By direction, the solution came to 0.80 W/(m K) along a, 0.65 along b and 0.38 along c, and its principal values are 0.18, 0.65 and 0.80. The lowest lies 1° from the normal to a and b. The lowest isn't settled, since much of it is tunnelling between modes, which this method overestimates across weakly bound layers or chains.", "The heat capacity is 1.54 MJ/(m³ K). In displacements as large as classical thermal motion's, the cubic forces are 24% of the harmonic ones. The strongest bonds set that figure, which says little of a loosely held atom. Over all the modes, most of which carry little heat, the phonons' widths are on average 5.7% of their frequencies, and would be 3.3% without four-phonon scattering. Four-phonon collisions make 25% of the scattering of those that carry the heat.", "Half of the heat is carried by phonons below 31 cm⁻¹, and nine tenths below 96, in a spectrum that reaches 279 and whose widest gap runs from 139 to 189. Half is carried by free paths of over 4.8 nm, in modes that hold 1.5% of the heat capacity. Half is carried by phonons that are faster than 1.4 km/s, and half by those that live longer than 3.2 ps. These medians follow whichever modes still carry the heat, so more scattering can raise them.", "By frequency, in steps of 20 cm⁻¹ from zero, the shares of the heat are 31, 32, 15, 7, 6, 3 and 2%, with 4% above 140. By branch, counted from the lowest at each wavevector, the first 6 carry 17, 15, 23, 8, 10 and 4%, and the other 30 together 23%.", "These are the 8 modes with the largest shares of the heat on this mesh of 750 wavevectors, each with its number of equivalent wavevectors, its frequency, speed and lifetime, and their joint share: branch 3 at q = (1/5, 0, 0), ×2, 19 cm⁻¹, 4.0 km/s, 19 ps, 4.7%; branch 3 at q = (1/5, 1/15, 0), ×4, 23 cm⁻¹, 3.5 km/s, 10 ps, 3.5%; branch 3 at q = (1/5, 0, −1/5), ×2, 18 cm⁻¹, 3.6 km/s, 15 ps, 3.4%; branch 1 at q = (0, 1/15, 1/5), ×4, 10 cm⁻¹, 2.3 km/s, 13 ps, 2.0%; branch 3 at q = (0, 1/15, 0), ×2, 15 cm⁻¹, 2.8 km/s, 14 ps, 1.8%; branch 3 at q = (1/5, 1/15, −1/5), ×4, 25 cm⁻¹, 3.0 km/s, 6.0 ps, 1.6%; branch 2 at q = (0, 1/15, 0), ×2, 10 cm⁻¹, 1.9 km/s, 23 ps, 1.4%; branch 1 at q = (1/5, 1/15, 0), ×4, 10 cm⁻¹, 1.5 km/s, 13 ps, 0.9%. The modes nearest Γ also stand for the longer waves that the mesh misses, so their shares, and those of the lowest frequencies, depend on the mesh. The four-phonon rates are sampled at random, so the lifetime and share of a mode that is scattered mostly that way can be far off.", "It would be 31% higher without four-phonon scattering, the same with one isotope of each element, and 2% lower by relaxation times, which treat every collision as resisting the flow. Tunnelling between modes gives 28% of it, or 0.15 W/(m K), which is left out of the shares of the heat above. Our own correction for the longest sound waves, which phono3py's mesh samples poorly, gives 8% of the conductivity. In grains of 100 nm, whose walls scatter every phonon, it is 0.50 W/(m K), or 93% as much. Of the heat in those grains, tunnelling aside, half is carried below 35 cm⁻¹ and nine tenths below 102, and the lowest three branches carry 50%. Tunnelling isn't calculated again for the mean values without four-phonon scattering, with one isotope of each element and in grains, but is held at 0.15 W/(m K).", "By the fitted force constants, the lowest optical mode at Γ is 26 cm⁻¹, moving the atoms mostly along a, with 71% of its kinetic energy on Se (20% on Se2 and 19% on Se1) and 29% on As (15% on As1 and 14% on As2); and the lowest mode of the waves that double the cell, at q = (0, 0, 1/2), is 10 cm⁻¹, with 67% of its kinetic energy on Se (19% on Se3 and 18% on Se1) and 33% on As (19% on As2 and 15% on As1). Under 40 cm⁻¹ the fit can be off by tens of cm⁻¹, and can hide a weak instability.", "At 600 K its phonons are strongly damped. Heat then also shifts their frequencies, which is left out, and can change the value by a third or more.", "A separate calculation of its harmonic spectrum, by frozen waves, found no imaginary mode at its own wavevectors."]}, "run_times": {"this_property": ["Drawing of randomly displaced supercells: 2 s on 4 vCPUs (AMD EPYC).", "r²SCAN+rVV10 single point, 94 runs: from 17 s (36 atoms, 2×2×2 k-mesh) to 4.2 min (48 atoms, 2×2×2 k-mesh) on 4 vCPUs, summing to 90 min.", "r²SCAN+rVV10 single point, 41 runs: from 7 s (48 atoms, 4 k-points) to 1.9 min (60 atoms, 18 k-points) on 16 vCPUs, summing to 16 min.", "r²SCAN+rVV10 single point, 11 runs (60 atoms): from 3 s (4 k-points) to 4 s (8 k-points) on one H100 GPU, summing to 35 s.", "r²SCAN DFPT permittivity and Born charges with their ground state (12 atoms, 80 k-points, further k-points of its own for the field's response): 67 s on 16 vCPUs (AMD EPYC).", "phono3py and FourPhonon, phonon Boltzmann transport with three-phonon scattering and randomly sampled four-phonon processes, after a fit of force constants to given forces (12 atoms, 750 three-phonon q-points): 6.4 min on 16 vCPUs (Intel Xeon).", "Together these used 12 vCPU-hours and 35 s of an H100."]}}